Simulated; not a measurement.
{"property": "core-level binding energies and their shifts (XPS)", "surface": "fluorinated monoclinic HfO₂(001), with 7.6 bridging F per nm²", "species": "HCl (hydrogen chloride), after a reaction on the surface. It is split into Cl (bonded to the surface's Hf) and H (bonded to the surface's O). Within the adsorbate 1 Cl–H bond opened.", "structure_from": "r²SCAN+rVV10 in our DFT code relaxed it, after a search with a learned potential. That search was for the whole adsorbate and met this product on the way, so other products may lie lower, and the barrier to it wasn't calculated. In that functional it lies at -1.43 eV from the clean slab and the free adsorbate.", "series": ["Core levels of the products of the adsorption of the hydrides of Si, P, S and Cl on fluorinated monoclinic HfO₂(001), with 7.6 bridging F per nm², changing the element", "Core levels of the products of the adsorption of the hydrogen halides on fluorinated monoclinic HfO₂(001), with 7.6 bridging F per nm², changing the halogen", "Core levels of the products of the adsorption of chlorinating gases on fluorinated monoclinic HfO₂(001), with 7.6 bridging F per nm², changing the gas", "Core levels of the products of the adsorption of HCl on monoclinic HfO₂(001), changing how the surface is ended"], "slab": "The slab was cut from the bulk crystal, with 4 trilayers, of which the lowest is held. Water was split on it, at places that were sought with the learned potential PET-MAD and ranked in r²SCAN+rVV10, and each OH was then replaced by F. Its back has the same ending, which is held too. Here its cell has 16 F, 56 O, 32 Hf, Cl and H in all, on 1.06 nm², which makes 0.95 of the added species per nm². A form in which half of the F have changed places with O is lower by about 0.01 eV for each F. The clean face is metastable, as a rearranged form of a slab of 104 atoms lies about 0.2 eV lower in r²SCAN+rVV10.", "definition": "A binding energy is the energy that takes one electron out of that atom's core shell, with the other electrons relaxed and the nuclei held, as in the main line of an X-ray photoelectron spectrum (XPS). It counts from the clean face's vacuum level, with the substrate's own lines held where they are on the clean face, as spectra are aligned in practice. A measured spectrum counts from the sample's Fermi level, and so lies several eV lower, so it's the distances between the lines here, the substrate's included, that compare with one. A shift is this line less the other, so that a positive one is a higher binding energy. Its initial-state part is the change in the depth of the shell's Kohn–Sham level without a hole, and its final-state part is the rest, which is negative where the hole is better screened. Satellites, multiplets and vibrations are left out.", "method": "Plane-wave PAW DFT in VASP 6.6.1, in r²SCAN, HSE06 and PBEsol, all on that one structure, with a cutoff of 450 eV, real-space projectors, Gaussian smearing of 0.05 eV, the Γ point, and the Coulomb kernel cut off across the vacuum. The PAW files are F, O, Hf_sv_GW, Cl_GW and H. Each energy is the difference of two self-consistent total energies, with and without the hole (ΔSCF). The hole is spherical and has no spin, and the rest of the core is frozen. The runs have no spin. The electron leaves the slab. Our own classical correction turns the thin slab, with a hole in every cell, into a thick solid with one hole. It treats the hole as a charge in a layered dielectric (after Komsa and Pasquarello, Phys. Rev. Lett. 110, 095505, 2013), whose permittivity is the slab's own answer to a field in r²SCAN. With a hole the bands' fillings are held, with few or no empty bands, so VASP's warnings of too few bands and of their order are expected. The energy is minimised until a step gains under 3 meV, or for at most 16 steps (twice, if those still gain over 30), in PBEsol from the ground state's orbitals, and then in each other functional from the last one's. That aims at the state which grows out of the ground state, though where the hole pulls an empty level down, electrons can drift into it. Charges are Bader's, from critic2, and count the hole's own. They're only a rough guide to a shift, since a hole makes its atom's basin swell, and the border between two atoms of one element moves easily. So a species' gain of Bader electrons overstates what the hole draws from the slab, most of all where its atom is bonded to the surface. A bond here is a distance within about 0.4 Å of the sum of two covalent radii.", "scale": "The calculation gives only differences, so each functional is made to match one measured line of each element, which no shift depends on: Cl 2p3/2 at 207.39 eV in HCl gas (as given by Beach, 1985); Hf 4f7/2 at 14.2 eV from the Fermi level in hafnium (as given by the X-Ray Data Booklet), with HSE06 made to match r²SCAN on HfCl4 gas instead; O 1s at 539.9 eV in H2O gas (as given by Ozaki et al., 2016). ", "known_errors": "Our lab check was on OH, water and small molecules on oxides, half of them on TiO₂. r²SCAN missed 14 measured shifts between two lines of one element in one sample by 0.30 eV on average, or 11% of their mean size (HSE06 by 0.31 eV and PBEsol by 0.29 eV), and by 1.1 at most, and had the right sign in 14 of the 14 of 0.2 eV or more. It missed 4 distances between lines of unlike elements by 0.34 eV on average, or 0.16% (HSE06 by 0.26 eV and PBEsol by 0.53 eV), and by 0.5 at most. That met our own marks. It had no case like this one, with such a species on this sort of substrate, so these values' errors may be larger. A transition metal's own line in a compound is less sure: r²SCAN missed 6 measured shifts of Ti, Cr, Fe and Co between gases by 0.45 eV on average, or 18% (HSE06 by 0.30 eV). The scale of Hf is set in a metallic crystal, and carries over to other materials less well. On such scales r²SCAN's binding energies of gases were off from measurements by -0.1 to +0.1 eV for Sn, -1.2 to -0.3 eV for Ti, -1.1 to -0.3 eV for Cr, +0.3 to +0.4 eV for Fe and +0.2 to +0.9 eV for Co (at most 0.3%), and no other element was tested. A distance between such a line and another element's has that error too, and shifts between like compounds should be surer. On the molecules by which we chose the PAW files, r²SCAN's shifts differed on average from those of all-electron PySCF, whose whole core relaxes, by 0.09 eV for Cl (3%; 7 molecules; 0.03 eV in the final-state part alone), 0.04 eV for Hf (2%; 3 molecules; 0.25 eV in the final-state part alone) and 0.03 eV for O (2%; 8 molecules; 0.05 eV in the final-state part alone). In tests on a few insulators and semiconductors, a line moved by 0.03 eV on average and 0.16 at most with the holes twice as far apart, at the same coverage (21 holes, in PBEsol); by 0.03 eV on average and 0.10 at most with a thicker slab (9 holes, in PBEsol); by 0.01 eV on average and 0.08 at most with a finer k-mesh (15 holes, in PBEsol); by 0.03 eV on average and 0.13 at most with a cutoff of 600 eV and exact projectors (9 holes, in r²SCAN). Between our thin slabs of one compound, the distance of the substrate's own lines from each other varies by up to about 0.4 eV (0.7 in SrTiO₃). No shift of a surface species from a free molecule was checked against measurements, and such a one also has the error of the face's vacuum level. The lines are for this coverage, and include the field of the species in the other cells. In three PBEsol tests outside metals, a quarter of the coverage moved a line by 0.14 to 0.37 eV, or 14 to 27% of the species' change to the vacuum level. A line also depends on its structure: bonds 0.02 Å shorter moved one molecule's Hf 4f by 0.22 eV.", "substrate": {"about": "Its own lines are of a hole on one atom near the clean slab's middle, which is only 5 Å under its outermost atoms, moved by their initial-state shifts to the mean of that element's atoms there.", "binding_energy_eV": {"Hf 4f7/2": {"r²SCAN": 22.56, "HSE06": 22.59, "PBEsol": 22.15}, "O 1s": {"r²SCAN": 536.44, "HSE06": 536.48, "PBEsol": 536.52}}, "standard_deviation_of_those_atoms'_levels_in_r²SCAN_eV": {"Hf": 0.04, "O": 0.17}, "electronic_permittivity_in_the_slab's_middle_in_r²SCAN": 4.3, "change_of_the_vacuum_level_from_the_clean_face's_in_r²SCAN_eV": 0.24}, "lines": [{"line": "Cl 2p3/2", "atom": "Cl1", "which_is": "Cl, bonded to Hf of the surface", "atoms_like_it_with_itself": 1, "bond_lengths_ang": {"surface Hf": [2.44]}, "height_over_the_clean_face's_outermost_heavy_atom_ang": 1.2, "binding_energy_eV": {"r²SCAN": 203.67, "HSE06": 203.7, "PBEsol": 203.71}, "shifts": [{"from": "free HCl's Cl bonded to H", "eV": {"r²SCAN": -3.72, "HSE06": -3.69, "PBEsol": -3.68}, "initial-state_part_in_r²SCAN_eV": -1.24, "final-state_part_in_r²SCAN_eV": -2.48}], "in_r²SCAN": {"bader_charge_without_and_with_the_hole_e": [-0.66, 0.08], "species'_gain_of_bader_electrons_with_the_hole": 0.26, "correction_for_the_hole's_images_already_included_eV": 3.19}}, {"line": "Hf 4f7/2", "atom": "Hf2", "which_is": "surface Hf bonded to 4 O and 2 F, and to Cl of the species", "atoms_like_it_with_itself": 1, "bond_lengths_ang": {"O": [2.03, 2.12, 2.2, 2.3], "F": [2.08, 2.1], "species Cl": [2.44]}, "height_over_the_clean_face's_outermost_heavy_atom_ang": -0.9, "binding_energy_eV": {"r²SCAN": 23.05, "HSE06": 23.1, "PBEsol": 22.61}, "shifts": [{"from": "the substrate's own line", "eV": {"r²SCAN": 0.49, "HSE06": 0.52, "PBEsol": 0.46}, "initial-state_part_in_r²SCAN_eV": 0.24, "final-state_part_in_r²SCAN_eV": 0.25}], "in_r²SCAN": {"bader_charge_without_and_with_the_hole_e": [2.67, 2.8], "correction_for_the_hole's_images_already_included_eV": 2.93}}, {"line": "O 1s", "atom": "O3", "which_is": "surface O bonded to H and 2 Hf", "atoms_like_it_with_itself": 1, "bond_lengths_ang": {"H": [0.97], "Hf": [2.08, 2.12]}, "height_over_the_clean_face's_outermost_heavy_atom_ang": -0.2, "binding_energy_eV": {"r²SCAN": 537.93, "HSE06": 537.97, "PBEsol": 537.89}, "shifts": [{"from": "the substrate's own line", "eV": {"r²SCAN": 1.49, "HSE06": 1.49, "PBEsol": 1.37}, "initial-state_part_in_r²SCAN_eV": 0.41, "final-state_part_in_r²SCAN_eV": 1.08}], "in_r²SCAN": {"bader_charge_without_and_with_the_hole_e": [-1.32, null], "correction_for_the_hole's_images_already_included_eV": 2.98}}], "agreement_of_the_functionals": {"shifts_whose_sign_they_agree_on": 3, "shifts_whose_sign_they_disagree_on": 0, "their_mean_span": "0.07 eV, or 4% of the shifts' mean size"}, "clean_face's_top_atoms'_binding_energies_in_r²SCAN_eV": ["Hf bonded to 4 O and 2 F, 1.1 Å deep: 22.73", "O bonded to 2 Hf, 0.2 Å deep: 535.68", "Hf bonded to 5 O and 2 F, 1.4 Å deep: 22.87", "O bonded to 3 Hf, 1.7 Å deep: 536.38", "O bonded to 4 Hf, 2.5 Å deep: 536.84"], "structure": {"about": "In Å, with z along the outward normal. The atoms with lines are numbered, and the rest of the species and the slab's nearest atoms follow.", "cell_ang": [[10.179, 0.0, 0.0], [0.0, 10.368, 0.0], [0.0, 0.0, 22.0]], "atoms": ["Cl1 0.00 0.00 0.00", "Hf2 -0.86 -0.70 -2.17", "O3 -2.49 0.40 -1.39", "H -2.26 0.62 -0.48", "O 0.40 0.66 -3.02", "Hf -3.06 1.87 -2.75", "F 0.71 -2.05 -1.98", "F -1.98 -2.19 -1.21", "O -1.45 -2.20 -3.66", "O -1.98 0.34 -3.89", "F -1.93 2.91 -1.32", "O -4.71 0.70 -3.04", "F -4.38 -1.94 -1.89", "O -7.20 0.47 -1.47", "Hf -2.97 -3.38 -2.62", "F -4.38 3.26 -1.88", "Hf -0.37 1.41 -4.89"]}, "run_times": ["the ground state of a slab in VASP, in PBEsol and then r²SCAN and then HSE06, with its answer to a field (106 atoms): 2,404 s on 16 vCPUs (AMD EPYC).", "a core hole of a slab in VASP, in PBEsol and then r²SCAN and then HSE06, 3 runs (106 atoms): 1,369 to 1,639 s each on 16 vCPUs (AMD EPYC)."]}